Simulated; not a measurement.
{"formula": "Y6OsO12", "space_group": "R-3", "property": "band gap", "method": {"name": "HSE06, without phonons or spin–orbit coupling", "program": "dft", "known_error": "In our one test on a magnet of a 4d or 5d metal HSE06's gap was about 2 eV wider than the measured one, and in 44 magnetic insulators of 3d metals it missed by 0.7 eV on average."}, "notes": ["Whether the gap is direct is judged in the zone of the magnetic cell, which is twice as large as the crystal's primitive cell and folds its bands.", "Spin–orbit coupling, which is left out, may change this gap.", "The remaining notes are on the crystal's structure and ground state.", "The magnetic orders were compared without spin–orbit coupling, which is strong on Os, and can change which is lowest.", "r²SCAN can choose the wrong magnetic order, or give one to a crystal that really has none."], "caution": "Some of these results are doubtful; see the notes after them.", "values": {"band_gap_eV": 1.51, "gap_type": "direct", "least_direct_gap_eV": 1.51, "band_gap_with_spin_orbit_eV": null}, "structure": {"cell": {"a": 9.76, "c": 9.317}, "sites": [["Y", "18f", 0.0424, 0.2544, 0.6444], ["Os", "3a", 0, 0, 0], ["O", "18f", 0.0322, 0.2239, 0.4007], ["O", "18f", 0.0396, 0.1843, 0.8892]], "relaxed_in": "r²SCAN", "starting_structure": "a calculated one from the Open Quantum Materials Database"}, "ground_state": {"method": "r²SCAN", "program": "dft", "energy_above_hull_meV_per_atom": 0, "band_gap_eV": 0.32, "band_gap_with_spin_orbit_eV": 0.34, "magnetic_order": "antiferromagnetic", "kind_of_order_is_decided_in_this_method": false}, "notes_on_the_results": {"notes": ["HSE06 can hold up moments and open a false gap in a compound of a 4d or 5d metal that is really a metal, as many ruthenates and molybdates are.", "HSE06 with spin–orbit coupling isn't set up here for magnets. The change that the coupling makes in r²SCAN would leave a gap of 1.53 eV, but what it does to this partly filled shell there needn't hold in HSE06.", "The remaining notes are on the crystal's structure and ground state.", "The magnetic order is undecided, since the lowest states are too close to rank with confidence.", "A distortion to a lower symmetry strains the crystal by up to 0.7% and shifts atoms by up to 0.05 Å, which is averaged out in the structure that is given.", "The ground state's band edges weren't searched for again with spin–orbit coupling, so its gap with that may be too wide."]}, "run_times": {"this_property": ["HSE06 single point with band energies (38 atoms, 18 k-points, bands at 8 k-points, spin-polarised): 97 s on 32 vCPUs (Intel Xeon)."]}}